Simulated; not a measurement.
{"formula": "TlCuZrTe2S", "space_group": "Cmcm", "property": "plasma frequency and Fermi velocity", "method": {"name": "r²SCAN+rVV10", "program": "The DFT code and BoltzTraP2 26.3.1", "known_error": "In our tests on 28 metals, its plasma frequencies missed the measured ones by 13% in the median and were mostly too high, most of all in the magnets Fe and FeSn, at 1.7 and 2.6 times the measured."}, "notes": ["The remaining notes are on the crystal's structure and ground state.", "r²SCAN+rVV10 puts Cu's and Ag's filled d levels too high, so such a compound's gap is typically 0.6 to 1.1 eV too narrow, and can close."], "caution": "Some of these results are doubtful; see the notes after them.", "structure": {"cell": {"a": 3.95, "b": 15.126, "c": 10.092}, "sites": [["Tl", "4c", 0, 0.2745, 0.25], ["Cu", "4c", 0, 0.5275, 0.25], ["Zr", "4a", 0, 0, 0], ["Te", "8f", 0, 0.3635, 0.5527], ["S", "4c", 0, 0.9474, 0.25]], "relaxed_in": "r²SCAN+rVV10", "starting_structure": "a calculated one from the Open Quantum Materials Database"}, "values": {"plasma_frequency_eV": null, "rms_fermi_velocity_1e5_m_per_s": null, "resistivity_times_mean_free_path_1e-16_ohm_m2": null}, "ground_state": {"method": "r²SCAN+rVV10", "program": "dft", "energy_above_hull_meV_per_atom": 5, "magnetic_order": "none"}, "notes_on_the_results": {"notes": ["BoltzTraP2 interpolated the bands from 5880 irreducible k-points. The sums over the Fermi surface are at 300 K, without spin–orbit coupling. The plasma frequency is Drude's, unscreened. All electrons are taken to have one mean free path λ, which isn't calculated. Correlations that make electrons heavier are left out. The figures below failed a check, so they are only a guide, and aren't given as values.", "The plasma frequency is 0.45 eV along a, 0.14 along b and 0.12 along c, with a root mean square of 0.28. The root-mean-square velocity is 2.81 × 10⁵ m/s. On their own k-mesh, these sums have 0.010 states per eV and atom at the Fermi level.", "The resistivity times λ is 822 × 10⁻¹⁶ Ω m² along a, 5500 along b and 7000 along c, with a harmonic mean of 1900. A product of over 999 isn't given as a value, since it is only rough, and the k-mesh's noise can make it far too low.", "With under 0.02 states per eV and atom at the Fermi level the sums are unsure, since the k-meshes may miss or misjudge such small pockets of carriers. The valence and conduction bands overlap by next to nothing, if at all, so the number of carriers depends strongly on the temperature.", "A plasma frequency under 0.2 eV may be mostly the k-mesh's noise."]}, "run_times": {"this_property": ["r²SCAN+rVV10 single point with band energies, 16 runs (12 atoms, 144 k-points): from 9 s (bands at 64 k-points) to 1.7 min (bands at 1,072 k-points) on 16 vCPUs, summing to 12 min.", "BoltzTraP2, band interpolation and Boltzmann transport, 5 runs (12 atoms): from 3 s (4 bands, 64 irreducible k-points) to 30 s (5 bands, 2,144 irreducible k-points) on 4 vCPUs (AMD EPYC), summing to 44 s.", "BoltzTraP2, band interpolation and Boltzmann transport (12 atoms, 5 bands, 5,880 irreducible k-points): 1.8 min on 32 vCPUs (Intel Xeon).", "Together these used 4.4 vCPU-hours."]}}